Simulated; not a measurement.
{"formula": "C3H9N9O2", "space_group": "P2_1", "property": "relaxed structure and formation energy", "method": {"name": "r²SCAN+rVV10", "program": "dft", "known_error": "On molecular and organic crystals with hydrogen in our tests, none with a Hubbard U, it put 14 formation energies 0.1 eV per atom below their measured enthalpies, and made volumes 5% too small, on average. Its competing phases and elements may have used any of our builds. Put on one zero, their energies agreed within 0.13 meV per atom in nine of ten, but about one magnetic run in fifty ended in another state."}, "notes": ["The hull is built from a list of measured and predicted phases of these elements, in the same method. Most of those were relaxed by a learned potential and then loosely by DFT, which in a few left the potential's cell as it was.", "The formation energy leaves out zero-point energy, which matters with so much hydrogen, and in our tests those of compounds rich in N–H bonds lay 0.06 to 0.19 eV per atom below their measured enthalpies.", "The cohesive energy is relative to free atoms, and not to free molecules.", "An organic compound can lie far above the hull and still keep, since its bonds change only over high barriers.", "The groups are judged by their atoms' distances, and leave out bonds to metals.", "A label such as C1 counts that element's sites, in the structure's order.", "The formation energy is relative to graphite, H₂ molecules, O₂ molecules and N₂ molecules.", "Our list of phases has no other structure of this formula, so none was compared.", "In a crystal of molecules, the gap in r²SCAN+rVV10 was typically 35 to 45% narrower than by G₀W₀ in our tests."], "structure": {"cell": {"a": 3.529, "b": 8.186, "c": 13.68, "beta": 93.52}, "sites": [["C", "2a", 0.0108, 0, 0.3151], ["C", "2a", 0.4025, 0.6605, 0.1181], ["C", "2a", 0.3814, 0.9501, 0.5549], ["H", "2a", 0.1103, 0.4544, 0.08], ["H", "2a", 0.1343, 0.6047, 0.9876], ["H", "2a", 0.1619, 0.9647, 0.6069], ["H", "2a", 0.3918, 0.5, 0.2295], ["H", "2a", 0.3643, 0.3904, 0.864], ["H", "2a", 0.3687, 0.188, 0.7427], ["H", "2a", 0.466, 0.3365, 0.4294], ["H", "2a", 0.4584, 0.8408, 0.0182], ["H", "2a", 0.5694, 0.0555, 0.5581], ["O", "2a", 0.0937, 0.7568, 0.8837], ["O", "2a", 0.1769, 0.3017, 0.2618], ["N", "2a", -0.0017, 0.7083, 0.7971], ["N", "2a", 0.0408, 0.8081, 0.4218], ["N", "2a", 0.0875, 0.3425, 0.6676], ["N", "2a", 0.0941, 0.5594, 0.7762], ["N", "2a", 0.1988, 0.0659, 0.3936], ["N", "2a", 0.2071, 0.9416, 0.4562], ["N", "2a", 0.2292, 0.558, 0.0537], ["N", "2a", 0.4863, 0.6115, 0.209], ["N", "2a", 0.4953, 0.8102, 0.0895]], "relaxed_in": "r²SCAN+rVV10", "before_relaxation": {"source": "a measured one from the Crystallography Open Database", "space_group": "P2_1", "cell": {"a": 3.656, "b": 8.155, "c": 13.946, "beta": 95.92}, "sites": [["C", "2a", 0.0058, 0, 0.3152], ["C", "2a", 0.3845, 0.6609, 0.1165], ["C", "2a", 0.3852, 0.9503, 0.5537], ["H", "2a", 0.11, 0.4622, 0.082], ["H", "2a", 0.148, 0.6022, 0.995], ["H", "2a", 0.2027, 0.9322, 0.5994], ["H", "2a", 0.37, 0.5282, 0.23], ["H", "2a", 0.39, 0.3722, 0.871], ["H", "2a", 0.398, 0.1752, 0.751], ["H", "2a", 0.4247, 0.3654, 0.4374], ["H", "2a", 0.457, 0.8192, 0.024], ["H", "2a", 0.4983, 0.0584, 0.5653], ["O", "2a", 0.0979, 0.7556, 0.8837], ["O", "2a", 0.161, 0.3032, 0.2629], ["N", "2a", 0.0077, 0.7077, 0.7966], ["N", "2a", 0.0302, 0.809, 0.4214], ["N", "2a", 0.1008, 0.345, 0.668], ["N", "2a", 0.1012, 0.5585, 0.7767], ["N", "2a", 0.2004, 0.0668, 0.3919], ["N", "2a", 0.205, 0.9428, 0.4552], ["N", "2a", 0.2102, 0.5569, 0.0527], ["N", "2a", 0.4557, 0.6163, 0.2073], ["N", "2a", 0.4876, 0.807, 0.0875]]}}, "values": {"formation_energy_eV_per_atom": -0.137, "energy_above_hull_meV_per_atom": 296, "cohesive_energy_eV_per_atom": 4.18, "band_gap_eV": 3.53, "gap_is_direct": false, "least_direct_gap_eV": 3.62, "density_g_per_cm3": 1.71, "volume_Å3_per_atom": 8.57, "magnetic_order": "none", "covalent_groups_of_non_metals_per_formula_unit": {"C2H3N6O2": 1, "CH6N3": 1}, "dimensions_of_bonding": 0, "is_polar": true, "nearest_neighbours_Å": {"H–N": 1.01, "C–H": 1.09, "O–N": 1.25, "N–N": 1.3, "C–N": 1.32}, "neighbours": {"C1": "3 N (1 at 1.34, 1 at 1.36 and 1 at 1.37 Å)", "C2": "3 N (1 at 1.32, 1 at 1.33 and 1 at 1.34 Å)", "C3": "3 H at 1.09 Å and 1 N at 1.45 Å", "H1, H2 and H4": "1 N at 1.02 Å, facing 1 O at 1.85 to 1.89 Å (N–H···O 157 to 175°)", "H3, H7 and H9": "1 C at 1.09 Å", "H5": "1 N at 1.02 Å, facing 1 N at 2.03 Å (N–H···N 177°)", "H6": "1 N at 1.02 Å, facing 1 N at 1.87 Å (N–H···N 173°)", "H8": "1 N at 1.01 Å, facing 1 O at 2.29 Å (N–H···O 138°)", "O1 and O2": "1 N at 1.25 to 1.27 Å", "N1": "2 O at 1.25 and 1.27 Å and 1 N at 1.30 Å", "N2": "2 N at 1.31 Å (106° apart)", "N3, N4 and N5": "1 N at 1.30 to 1.33 Å and 1 C at 1.34 to 1.37 Å (N–N–C 101 to 118°)", "N6": "2 N at 1.31 and 1.33 Å and 1 C at 1.45 Å", "N7, N8 and N9": "2 H at 1.01 to 1.02 Å (118 to 122° apart) and 1 C at 1.32 to 1.34 Å"}, "lowest_mixture_of_other_formulas": [{"formula": "NH4CH2O2N", "space_group": "Ibam", "share_of_atoms": 0.478, "formation_energy_eV_per_atom": -0.731, "structure_is_from": "the Materials Project"}, {"formula": "C3H6N6", "space_group": "P2_1/c", "share_of_atoms": 0.326, "formation_energy_eV_per_atom": -0.23}, {"formula": "N2", "space_group": "P4_2/mnm", "share_of_atoms": 0.174, "formation_energy_eV_per_atom": -0.047, "structure_is_from": "the Materials Project"}, {"formula": "C", "share_of_atoms": 0.022}], "energy_above_that_mixture_meV_per_atom": 296}, "measured": ["Measured at 200 K: a = 3.656 Å, b = 8.155 Å, c = 13.946 Å and β = 95.92° (Inorganic Chemistry, 2011; COD 4324441). The relaxed volume is 4.6% smaller. In the measured cell, the relaxed fractional coordinates put every atom but H within 0.12 Å of its measured place, and every H within 0.33 Å. A measured place of H is often rough, above all where it was found with X-rays, which hardly see H and put it too near the atom that it is bonded to.", "Measured: volume 8.99 Å³/atom (200 K, diffraction)."], "notes_on_the_results": {"notes": ["DFT reaches this structure both by itself and after a learned potential has taken the relaxation's first steps. No distortion of lower symmetry was looked for, except any that an order of spins or orbitals brings, so the crystal may be unstable against one.", "The strongest bonds, judged by their lengths, form separate C₂H₃O₂N₆ and CH₆N₃ groups, and the shortest contact between those is H–O at 1.85 Å. Between atoms other than H it is O–N at 2.85 Å.", "The relaxed crystal is itself among the listed phases, and the Materials Project or the COD lists a sample in its space group.", "No moments survive from a start with parallel spins.", "The band gap is indirect, from the zone-boundary point k = (0, 0, 0.5) to the zone-boundary point k = (0.5, 0, 0). The least direct gap lies at the zone-boundary point k = (0, 0, 0.5). Here k is in the reciprocal axes of the conventional cell."]}, "run_times": {"relaxation_and_ground_state": ["The learned potential PET-MAD, first guess at the structure, which DFT may not use (46 atoms): 28 s on 4 vCPUs (AMD EPYC).", "r²SCAN+rVV10 single point, 2 runs (46 atoms, spin-polarised): 16 s (24 k-points) and 17 s (28 k-points) on 16 vCPUs (AMD EPYC).", "r²SCAN+rVV10 relaxation, 5 runs (46 atoms): from 13 s (16 k-points, 10 steps) to 34 s (24 k-points, 16 steps) on 16 vCPUs (AMD EPYC), summing to 99 s.", "r²SCAN+rVV10 single point with band energies, 2 runs (46 atoms, 36 k-points): 15 s (bands at 31 k-points) and 20 s (bands at 80 k-points) on 16 vCPUs (AMD EPYC).", "Together these used 46 vCPU-minutes."]}}